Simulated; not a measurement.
{"formula": "CrMnIrSi", "space_group": "F-43m", "property": "Bader charges", "method": {"name": "r²SCAN, with Bader's analysis of the density", "program": "our DFT code", "known_error": "In our tests on over 100 crystals, our DFT code's and VASP's mean charges of an element differed by 0.01 e in the median, and by about 0.3 e at most, in perchlorates, where our DFT code's match a calculation with all the electrons."}, "notes": ["A Bader charge is not an oxidation state: in a salt it's usually smaller, and in an alloy it also counts how the atoms share the space.", "Our own script averages the atoms' charges, and gives any maximum of the density on a bond between two like atoms of a non-metal or metalloid to those atoms.", "Electrons between the atoms, as in an electride, count as an atom's unless the density has a maximum there.", "The values leave out spin–orbit coupling.", "The remaining notes are on the crystal's structure and ground state.", "r²SCAN puts the magnetic metals Cr, Fe and Co too low in energy beside many of their compounds, so one that has been made can seem unstable, most of all where that element is among its competing phases.", "r²SCAN can give a metal moments that are too large, or that the real one lacks, and can choose the wrong order."], "values": {"mean_charges_e": {"Cr": 0.62, "Mn": 0.69, "Ir": -1.63, "Si": 0.33}, "mean_basin_volumes_Å3": {"Cr": 10.4, "Mn": 9.7, "Ir": 19.4, "Si": 11.6}}, "structure": {"cell": {"a": 5.889}, "sites": [["Cr", "4a", 0, 0, 0], ["Mn", "4c", 0.25, 0.25, 0.25], ["Ir", "4b", 0.5, 0.5, 0.5], ["Si", "4d", 0.75, 0.75, 0.75]], "relaxed_in": "r²SCAN", "starting_structure": "a calculated one from the Open Quantum Materials Database"}, "ground_state": {"method": "r²SCAN", "program": "our DFT code", "energy_above_hull_meV_per_atom": 71, "magnetic_order": "ferrimagnetic"}, "run_times": {"this_property": ["Our DFT code, r²SCAN single point with Bader charges (4 atoms, 16×16×16 k-mesh, spin-polarised): 47 s on 4 vCPUs (AMD EPYC)."]}}